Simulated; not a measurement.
{"formula": "La3BeInS7", "space_group": "P6_3", "property": "dielectric response", "method": {"name": "r²SCAN perturbation theory, at 0 K", "program": "dft", "known_error": "In our tests against measurements, in r²SCAN, electronic permittivities of main-group and closed-shell compounds were typically 4% too high (65 crystals), and static ones under 20 were 4% off (85, mostly measured at room temperature)."}, "notes": ["The indices and the reflectance, at normal incidence, hold well below the gap and above the vibrations, and the polarisability is by Clausius and Mossotti's relation. A single permittivity is a mean over directions, and the single index and the reflectance follow from the mean electronic permittivity. The principal indices are listed lowest first, and the birefringence is their spread.", "Tensors have x along a and y in the plane of a and b, and a Born tensor is that of the atom at its site's listed position, with a row for each direction of the field. An element's sites are numbered in the structure's order.", "The listed frequencies are harmonic, at Γ and transverse, with each degenerate set given once. Stability away from Γ wasn't calculated.", "The static permittivity is for a cell that keeps its shape, so it leaves out any part from a piezoelectric strain.", "The remaining notes are on the crystal's structure and ground state.", "The gap in r²SCAN is typically 20 to 30% too narrow, by our tests."], "caution": "Some of these results are doubtful; see the notes after them.", "values": {"static_permittivity": 18.2, "electronic_permittivity": 6.48, "ionic_permittivity": 11.8, "refractive_index": 2.55, "principal_refractive_indices": [2.542, 2.542, 2.551], "birefringence": 0.008, "reflectance_below_the_gap": 0.19, "electronic_polarisability_Å3_per_formula_unit": 43.2, "static_permittivity_tensor": [[17.1, 0, 0], [0, 17.1, 0], [0, 0, 20.5]], "electronic_permittivity_tensor": [[6.46, 0, 0], [0, 6.46, 0], [0, 0, 6.51]], "born_charges_e": [{"site": "La", "mean": 4.24, "tensor": [[3.84, -0.11, 0.34], [-0.05, 4.97, 0.6], [0.37, 0.35, 3.9]]}, {"site": "Be", "mean": 1.79, "tensor": [[1.58, 0.04, 0], [-0.04, 1.58, 0], [0, 0, 2.22]]}, {"site": "In", "mean": 3.3, "tensor": [[2.88, -0.01, 0], [0.01, 2.88, 0], [0, 0, 4.15]]}, {"site": "S1", "mean": -2.44, "tensor": [[-2.33, 0.01, 0], [-0.01, -2.33, 0], [0, 0, -2.68]]}, {"site": "S2", "mean": -2.57, "tensor": [[-2.51, 0, 0.13], [-0.09, -2.3, -0.3], [-0.02, -0.32, -2.89]]}, {"site": "S3", "mean": -2.56, "tensor": [[-2.83, 0.22, 0.53], [0.27, -2.6, -0.17], [0.53, -0.24, -2.24]]}], "infrared_active_frequencies_cm-1": [53, 67, 70, 84, 113, 147, 147, 155, 160, 169, 176, 195, 212, 214, 226, 258, 286, 297, 308, 312, 459, 468], "permittivity_that_each_adds": [0.34, 0.56, 0.14, 0.1, 0.34, 0.8, 2.31, 1.07, 2.37, 1.16, 0.28, 0.08, 0.14, 0.6, 0.49, 0.34, 0.03, 0.01, 0.08, 0.0, 0.3, 0.2], "other_optical_frequencies_cm-1": [69, 72, 78, 85, 94, 114, 139, 166, 169, 177, 186, 201, 203, 214, 217, 234, 245, 272, 275, 290, 305, 316, 477, 478], "highest_polar_longitudinal_frequency_cm-1": 495}, "structure": {"cell": {"a": 10.202, "c": 6.213}, "sites": [["La", "6c", 0.1416, 0.3947, 0], ["Be", "2b", "1/3", "2/3", 0.4124], ["In", "2a", 0, 0, 0.2943], ["S", "2b", "1/3", "2/3", 0.759], ["S", "6c", 0.0871, 0.2364, 0.5525], ["S", "6c", 0.1133, 0.5916, 0.282]], "relaxed_in": "r²SCAN", "starting_structure": "a calculated one from the Materials Project"}, "ground_state": {"method": "r²SCAN", "program": "dft", "energy_above_hull_meV_per_atom": 76, "magnetic_order": "none"}, "notes_on_the_results": {"notes": ["The k-mesh may be coarse for the vibrations. It wasn't refined further, since a small error in their forces would change the static permittivity by under 4%.", "Of the 11.8 that the ions add to the mean permittivity, 2.37 comes from the vibration at 160 cm⁻¹ (kinetic energy 81% S and 13% La), 2.31 from that at 147 cm⁻¹ (78% S and 19% La) and 1.16 from that at 169 cm⁻¹ (63% La and 32% S). The lowest vibration that adds 0.1 or more is at 53 cm⁻¹ (63% La, 22% S and 14% In), and adds 0.34. The polar vibrations' mean frequency, weighted by what each adds and taken over inverse squares, is 131 cm⁻¹.", "The lowest optical vibration's kinetic energy is 63% La, 22% S and 14% In, and the highest one's 92% Be."]}, "run_times": {"this_property": ["r²SCAN DFPT Γ-point phonons, permittivity and Born charges with their ground state (24 atoms, 45 k-points, further k-points of its own for the field's response): 75 s on 16 vCPUs (AMD EPYC)."]}}